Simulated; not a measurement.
{"formula": "FeCl3", "space_group": "R-3", "property": "one free layer's structure and bands, and the energy to peel it off the crystal", "method": {"name": "r²SCAN+U+rVV10 (U = 2.5 eV on Fe), with HSE06 for the gap that is marked so", "program": "dft", "known_error": "Layers with moments or a Hubbard U are all but untested against measurement, and in our tests of r²SCAN+rVV10 on others its exfoliation energies lay within the wide scatter of measurements for three crystals and 35% under the one measurement for a fourth, the gaps of 11 monolayers were on average a fifth narrower than tunnelling spectra give on a substrate (which itself narrows them), and the ionisation energies of three dichalcogenides were within 0.15 eV of the usual values on a substrate, so that with the narrow gaps their affinities came out 0.4 to 0.6 eV too large, while wide-gap BN's ionisation energy was 1.5 eV too small. Those tests were all without HSE06."}, "notes": ["The layer's gap and levels depend on the Hubbard U, and on the program: in our tests on three such layers, two programs' gaps differed by 0.03 to 0.5 eV.", "The layer's values leave out spin–orbit coupling.", "The free layer keeps the order of spins that it has within the crystal, though the crystal as a whole is antiferromagnetic, and no other was tried.", "The shortest contact between the crystal's layers is Cl–Cl.", "The layer was relaxed with about 14 Å of vacuum between its images, keeping its symmetry, and wasn't tested for distortions or unstable vibrations. Its cell is converged to about 0.3% by its stress, with any steps made between relaxations in fixed cells.", "The space group and the ground state are the bulk crystal's, as are the sizes of the errors in the later notes, though their warnings about the method hold for the layer too.", "The remaining notes are on the crystal's structure and ground state.", "In our tests on five chlorides and bromides, the gap in r²SCAN with a U was up to 1.5 eV too narrow.", "r²SCAN+U+rVV10 can choose the wrong magnetic order, or give one to a crystal that really has none."], "caution": "Some of these results are doubtful; see the notes after them.", "values": {"exfoliation_energy_meV_per_Å2": 12.6, "exfoliation_energy_meV_per_atom": 50, "layer_band_gap_eV": 2.17, "layer_gap_is_direct": false, "layer_least_direct_gap_within_one_spin_eV": 2.39, "layer_valence_top_at": "Γ", "layer_conduction_bottom_at": "M", "layer_band_gap_hse06_eV": 2.86, "layer_ionisation_energy_eV": 8.04, "layer_electron_affinity_eV": 5.87, "layer_magnetic_order": "ferromagnetic", "layer_net_moment_μB_per_formula_unit": 5.0, "layer_thickness_between_outermost_nuclei_Å": 2.74, "layer_strain_when_freed_percent": 0.2, "layer_spacing_in_the_crystal_Å": 5.78, "shortest_contact_between_layers_Å": 3.63}, "structure": {"free_layer": {"layer_group_in_its_standard_setting": "p-31m", "cell": {"a": 6.084, "b": 6.084, "gamma": 120.0}, "columns": ["element", "x", "y", "height_Å", "moment_within_its_sphere_μB"], "atoms": [["Fe", 0.3333, 0.6667, 0.0, 4.06], ["Fe", 0.6667, 0.3333, 0.0, 4.06], ["Cl", 0.0, 0.6428, -1.369, 0.21], ["Cl", 0.3572, 0.3572, -1.369, 0.21], ["Cl", 0.6429, 0.0, -1.369, 0.21], ["Cl", 0.0, 0.3572, 1.369, 0.21], ["Cl", 0.3572, 0.0, 1.369, 0.21], ["Cl", 0.6429, 0.6428, 1.369, 0.21]], "relaxed_in": "r²SCAN+U+rVV10 (U = 2.5 eV on Fe)"}, "bulk_crystal": {"cell": {"a": 6.071, "c": 17.353}, "sites": [["Fe", "6c", 0, 0, 0.1665], ["Cl", "18f", 0.0006, 0.3556, 0.4212]], "relaxed_in": "r²SCAN+U+rVV10 (U = 2.5 eV on Fe)", "starting_structure": "a measured one from the Crystallography Open Database"}}, "ground_state": {"method": "r²SCAN+U+rVV10", "program": "dft", "energy_above_hull_meV_per_atom": 0, "magnetic_order": "antiferromagnetic"}, "notes_on_the_results": {"notes": ["The edges of the layer's gap belong to opposite spins.", "Where the edges lie is less sure than the gap, since other valleys may come close.", "In HSE06, by the DFT code, at the same positions and without spin–orbit coupling, the layer's gap is 2.86 eV. The crystal's gap in HSE06 is 2.86 eV."]}, "run_times": {"this_property": ["r²SCAN+U+rVV10 single point, 6 runs (16 atoms, 48 k-points, spin-polarised): 13 to 22 s each on 16 vCPUs (AMD EPYC), summing to 1.9 min.", "r²SCAN+U+rVV10 single point, 2 runs (8 atoms, 16 k-points, spin-polarised, cell with vacuum): 11 to 14 s each on 4 vCPUs (AMD EPYC).", "r²SCAN+U+rVV10 relaxation in a fixed cell, 3 runs (8 atoms, 16 k-points, spin-polarised, cell with vacuum): from 13 s (4 steps) to 16 s (3 steps) on 4 vCPUs (AMD EPYC), summing to 45 s.", "r²SCAN+U+rVV10 single point with band energies (8 atoms, 16 k-points, bands at 18 k-points, spin-polarised, cell with vacuum): 8 s on 16 vCPUs (AMD EPYC).", "r²SCAN+U+rVV10 single point with band energies (8 atoms, 16 k-points, bands at 8 k-points, spin-polarised, cell with vacuum): 16 s on 4 vCPUs (AMD EPYC).", "HSE06 single point with band energies, 2 runs (spin-polarised): 34 s (8 atoms, 12 k-points, bands at 2 k-points, cell with vacuum) and 43 s (16 atoms, 25 k-points, bands at 3 k-points) on 16 vCPUs (AMD EPYC).", "Together these used 58 vCPU-minutes."]}}